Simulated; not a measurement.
{"formula": "Zn2Sn3O8", "space_group": "C2/m", "property": "Seebeck coefficient against doping and temperature", "of": {"carriers": "holes"}, "method": {"name": "Boltzmann equation at a constant relaxation time, on r²SCAN's bands with spin–orbit coupling", "program": "The DFT code and BoltzTraP2 26.3.1", "known_error": "In our only tests with gaps over 1 eV in r²SCAN, on three oxides and TiCoSb, whose gaps reach 2.2 eV, it fell short of all 14 measured coefficients, typically by a third."}, "notes": ["BoltzTraP2 interpolated the bands from 310 k-points that symmetry leaves distinct, and misses further points near the edges by about 1 meV.", "Each mass is that of one parabolic band with as many holes and the same conductivity or Seebeck coefficient.", "While one sign of carrier conducts, the coefficient depends on how the relaxation time changes with energy, and not on its length. The second set of values has scattering in proportion to the density of states, which in doped crystals missed measurements by more, nearly always falling short, and sometimes had the wrong sign.", "Doping only moves the Fermi level in the static crystal's bands, which is crude at 10²¹ per cm³. Phonon drag and polarons are left out, and whether the crystal can be so doped or so heated isn't calculated.", "The remaining notes are on the crystal's structure and ground state.", "The gap of an oxide of Zn, Cd, In or tetravalent Sn in r²SCAN is often half the real one."], "caution": "Some of these results are doubtful; see the notes after them.", "structure": {"cell": {"a": 10.149, "b": 6.315, "c": 5.4, "beta": 111.95}, "sites": [["Zn", "4i", 0.3298, 0, 0.8698], ["Sn", "2a", 0, 0, 0], ["Sn", "4h", 0, 0.262, 0.5], ["O", "4i", 0.115, 0, 0.7416], ["O", "4i", 0.3823, 0, 0.2626], ["O", "8j", 0.1106, 0.2366, 0.2538]], "relaxed_in": "r²SCAN", "starting_structure": "a calculated one from the Alexandria database"}, "values": {"net_doping_per_cm3": [1e+18, 1e+19, 1e+20, 1e+21], "seebeck_coefficient_microvolt_per_K": {"300 K": [725, 526, 330, 145], "600 K": [807, 609, 411, 218], "900 K": [849, 650, 452, 256]}, "seebeck_coefficient_with_scattering_by_density_of_states_microvolt_per_K": {"300 K": [674, 476, 282, 103], "600 K": [758, 559, 362, 170], "900 K": [807, 609, 411, 217]}, "seebeck_coefficient_by_axis_microvolt_per_K": {"best conducting": {"300 K": [726, 528, 331, 142], "600 K": [795, 596, 398, 203], "900 K": [830, 631, 433, 236]}, "second": {"300 K": [704, 506, 309, 127], "600 K": [803, 605, 407, 220], "900 K": [862, 664, 466, 273]}, "third": {"300 K": [903, 707, 519, 363], "600 K": [969, 770, 571, 360], "900 K": [948, 750, 551, 345]}}, "conductivity_over_relaxation_time_1e18_per_ohm_m_s": {"300 K": [0.0094, 0.094, 0.93, 8.7], "600 K": [0.0076, 0.076, 0.76, 7.2], "900 K": [0.0063, 0.063, 0.62, 6.0]}, "conductivity_over_relaxation_time_by_axis_1e18_per_ohm_m_s": {"best conducting": {"300 K": [0.023, 0.23, 2.3, 22], "600 K": [0.018, 0.18, 1.8, 17], "900 K": [0.014, 0.14, 1.3, 13]}, "second": {"300 K": [0.005, 0.05, 0.49, 4.1], "600 K": [0.0036, 0.036, 0.36, 3.3], "900 K": [0.003, 0.03, 0.3, 2.9]}, "third": {"300 K": [0.00037, 0.0037, 0.038, 0.55], "600 K": [0.0015, 0.015, 0.15, 1.7], "900 K": [0.0022, 0.022, 0.22, 2.4]}}, "fermi_level_below_the_valence_band_top_eV": {"300 K": [-0.15, -0.1, -0.03, 0.04], "600 K": [-0.37, -0.25, -0.13, 0.0], "900 K": [-0.6, -0.43, -0.25, -0.06]}, "conductivity_mass_in_electron_masses": {"300 K": [3.0, 3.0, 3.0, 3.2], "600 K": [3.7, 3.7, 3.7, 3.9], "900 K": [4.5, 4.5, 4.5, 4.7]}, "seebeck_mass_in_electron_masses": {"300 K": [6.0, 6.0, 6.0, 5.8], "600 K": [5.7, 5.7, 5.7, 5.6], "900 K": [5.2, 5.2, 5.2, 5.1]}, "highest_power_factor_over_relaxation_time_1e10_W_per_m_K2_s": {"300 K": 18, "600 K": 34, "900 K": 39}, "doping_at_that_power_factor_per_cm3": {"300 K": 8e+20, "600 K": 1e+21, "900 K": 1e+21}, "seebeck_coefficient_at_that_power_factor_microvolt_per_K": {"300 K": 159, "600 K": 218, "900 K": 256}, "gap_of_these_bands_eV": 1.98}, "ground_state": {"method": "r²SCAN", "program": "dft", "energy_above_hull_meV_per_atom": 84, "magnetic_order": "none"}, "notes_on_the_results": {"notes": ["The bands have a gap of 1.98 eV, against a gap of 1.98 eV without spin–orbit coupling.", "Within 0.3 eV of their top, the valence bands have maxima at the zone-boundary point k = (0, 0, 0.5) (one valley), at a point near k = (0.08, 0, −0.36) (2 valleys, 0.16 eV lower) and at the zone-boundary point k = (0, 0, 0.5) (one valley, 0.21 eV lower). Here k is in the reciprocal axes of the conventional cell. Valleys with a barrier of under 15 meV between them count as one.", "The values without an axis are for grains of all orientations side by side. In so low a symmetry the axes are the conductivity's principal ones, which are found anew at each doping and temperature. It can conduct under 5% as well along the third as it does at best, so the coefficient there is of little use.", "The highest power factor is sought among the dopings of 10¹⁷ to 10²¹ per cm³ that give the coefficient the carriers' own sign, and leave the Fermi level within 0.5 eV of the gap. At 600 and 900 K it is still rising at one of those limits."]}, "run_times": {"this_property": ["r²SCAN+SOC single point with band energies (13 atoms, 60 k-points, bands at 76 k-points): 50 s on 4 vCPUs (Intel Xeon Platinum 8488C).", "r²SCAN+SOC single point with band energies, 2 runs (13 atoms, 60 k-points): 10 s (bands at 48 k-points) and 26 s (bands at 226 k-points) on 16 vCPUs (AMD EPYC).", "BoltzTraP2, band interpolation and Boltzmann transport (13 atoms, 10 bands, 310 irreducible k-points): 8 s on 4 vCPUs (AMD EPYC).", "BoltzTraP2, band interpolation and search for valleys (13 atoms, 10 bands, 310 irreducible k-points): 5 s on 4 vCPUs (AMD EPYC).", "Together these used 14 vCPU-minutes."]}}